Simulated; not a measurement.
{"formula": "Ca2NH", "space_group": "Fd-3m", "property": "Seebeck coefficient against doping and temperature", "of": {"carriers": "electrons"}, "method": {"name": "Boltzmann equation at a constant relaxation time, on r²SCAN's bands with spin–orbit coupling", "program": "The DFT code and BoltzTraP2 26.3.1", "known_error": "In our only tests with gaps over 1 eV in r²SCAN, on three oxides and TiCoSb, whose gaps reach 2.2 eV, it fell short of all 14 measured coefficients, typically by a third."}, "notes": ["BoltzTraP2 interpolated the bands from 33 k-points that symmetry leaves distinct, and misses further points near the edges by about 2 meV.", "Each mass is that of one parabolic band with as many electrons and the same conductivity or Seebeck coefficient.", "While one sign of carrier conducts, the coefficient depends on how the relaxation time changes with energy, and not on its length. The second set of values has scattering in proportion to the density of states, which in doped crystals missed measurements by more, nearly always falling short, and sometimes had the wrong sign.", "Doping only moves the Fermi level in the static crystal's bands, which is crude at 10²¹ per cm³. Phonon drag and polarons are left out, and whether the crystal can be so doped or so heated isn't calculated.", "The remaining notes are on the crystal's structure and ground state.", "The gap in r²SCAN is typically 20 to 30% too narrow, by our tests."], "caution": "Some of these results are doubtful; see the notes after them.", "values": {"net_doping_per_cm3": [1e+18, 1e+19, 1e+20, 1e+21], "seebeck_coefficient_microvolt_per_K": {"300 K": [-558, -361, -174, -61], "600 K": [-654, -456, -263, -107], "900 K": [-709, -511, -315, -136]}, "seebeck_coefficient_with_scattering_by_density_of_states_microvolt_per_K": {"300 K": [-511, -316, -137, -15], "600 K": [-598, -400, -208, -63], "900 K": [-653, -455, -260, -101]}, "conductivity_over_relaxation_time_1e18_per_ohm_m_s": {"300 K": [0.017, 0.17, 1.8, 17], "600 K": [0.017, 0.17, 1.7, 17], "900 K": [0.017, 0.17, 1.7, 16]}, "fermi_level_above_the_conduction_band_bottom_eV": {"300 K": [-0.1, -0.04, 0.03, 0.21], "600 K": [-0.26, -0.14, -0.01, 0.19], "900 K": [-0.44, -0.26, -0.08, 0.17]}, "conductivity_mass_in_electron_masses": {"300 K": [1.6, 1.6, 1.6, 1.6], "600 K": [1.6, 1.6, 1.6, 1.7], "900 K": [1.7, 1.7, 1.7, 1.7]}, "seebeck_mass_in_electron_masses": {"300 K": [1.7, 1.7, 1.7, 2.1], "600 K": [1.7, 1.7, 1.8, 2.0], "900 K": [1.8, 1.8, 1.8, 1.8]}, "highest_power_factor_over_relaxation_time_1e10_W_per_m_K2_s": {"300 K": 6.5, "600 K": 19, "900 K": 31}, "doping_at_that_power_factor_per_cm3": {"300 K": 1e+21, "600 K": 9e+20, "900 K": 8e+20}, "seebeck_coefficient_at_that_power_factor_microvolt_per_K": {"300 K": -61, "600 K": -111, "900 K": -150}, "with_a_coefficient_of_at_least_100_microvolt_per_K": {"highest_power_factor_over_relaxation_time_1e10_W_per_m_K2_s": {"300 K": 5.6}, "doping_at_that_power_factor_per_cm3": {"300 K": 2e+20}, "seebeck_coefficient_at_that_power_factor_microvolt_per_K": {"300 K": -124}}, "gap_of_these_bands_eV": 1.92}, "structure": {"origin_choice": 2, "cell": {"a": 10.061}, "sites": [["Ca", "32e", 0.238, 0.238, 0.238], ["N", "16c", 0, 0, 0], ["H", "16d", 0.5, 0.5, 0.5]], "relaxed_in": "r²SCAN", "starting_structure": "a measured one, of the deuterated compound, from the Crystallography Open Database"}, "ground_state": {"method": "r²SCAN", "program": "dft", "energy_above_hull_meV_per_atom": 0, "magnetic_order": "none"}, "notes_on_the_results": {"notes": ["The bands have a gap of 1.92 eV, against a gap of 1.92 eV without spin–orbit coupling.", "Within 0.3 eV of their bottom, the conduction bands have minima at Γ (one valley).", "The highest power factor is sought among the dopings of 10¹⁷ to 10²¹ per cm³ that give the coefficient the carriers' own sign, and leave the Fermi level within 0.5 eV of the gap. At 300 K it is still rising at one of those limits. At 300 K its coefficient is under 100 μV/K in size, so the carriers' own conduction of heat would leave a poor thermoelectric."]}, "run_times": {"this_property": ["r²SCAN+SOC single point with band energies, 2 runs (16 atoms, 4×4×4 k-mesh): 6 s (bands at 16 k-points) and 14 s (bands at 45 k-points) on 16 vCPUs.", "BoltzTraP2, band interpolation and Boltzmann transport (16 atoms, 16 bands, 33 irreducible k-points): 7 s on 4 vCPUs (AMD EPYC).", "BoltzTraP2, band interpolation and search for valleys (16 atoms, 16 bands, 33 irreducible k-points): 2 s on 4 vCPUs (AMD EPYC).", "Together these used 5.9 vCPU-minutes."]}}